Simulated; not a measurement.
{"formula": "V3Si0.75Sn0.25", "space_group": "Pm-3n", "property": "random alloy", "of": {"alloy": "V3Si1-xSnx", "x": 0.25}, "method": {"name": "r²SCAN on a special quasirandom cell of 64 atoms, at 0 K and without the entropy of mixing", "program": "The DFT code, and icet 4.0 for the arrangement", "known_error": "We have no test on such alloys, and in our tests on eight alloys of two metals, the mixing energy missed the measured or fitted one by 17 meV per atom on average, and by 48 in Cu–Au."}, "notes": ["In our tests on metals, r²SCAN made strong magnets' moments 14% too large on average, and gave moments to many that have no magnetic order, which can also shift a mixing energy.", "The cell holds only 4 Sn atoms, so it is a rough stand-in for a random alloy.", "The distances are means over each shared site's 12 nearest atoms.", "The formation energy is relative to bcc V, diamond Si and grey Sn.", "r²SCAN puts grey tin, the reference for Sn, about 0.1 eV per atom too far below white tin, the metal (against the real difference in Mehl et al., arXiv:2010.07168). So a metal's formation energy can be about 0.1 eV too high for each Sn atom, as our fit to measured intermetallics also finds, with a wide scatter. That changes its energy above the hull only where elemental Sn is a competing phase."], "values": {"mixing_energy_meV_per_atom": 14.3, "interaction_parameter_eV_per_shared_site": 0.305, "formation_energy_eV_per_atom": -0.404, "net_spin_moment_μB_per_atom": 0.0, "mean_sizes_of_spin_moments_in_atomic_spheres_μB": {"V": 0.1}, "density_g_per_cm3": 6.32, "volume_Å3_per_atom": 13.37, "volume_above_vegards_law_percent": -1.1, "mean_nearest_neighbour_distances_Å": {"V–Si": 2.62, "V–Sn": 2.75}}, "structure": {"cell": {"a": 4.747}, "sites": [["V", "6c", 0.25, 0, 0.5], [{"Si": 0.75, "Sn": 0.25}, "2a", 0, 0, 0]], "relaxed_in": "r²SCAN", "starting_structure": "one between the relaxed V3Si and V3Sn, both begun in the structure of V3Si, which is a measured one from the Crystallography Open Database"}, "ground_state": {"method": "r²SCAN", "program": "dft", "energy_above_hull_meV_per_atom": 14}, "notes_on_the_results": {"notes": ["The mixing energy takes the end members on the cell's own k-points, and would be 14.2 meV per atom with them on their usual meshes. In our tests on small cells of metals, the k-points left errors of up to 4 meV per atom in the mixing energy.", "The cell's spins were started in the ferromagnetic order that was found for V3Si. Another cell, which was started in V3Sn's order, gave a mixing energy of 14.3 meV per atom, at x = 0.25. No other start was tried, so a lower state may exist, and a real alloy's spins may be disordered. The mixing energy is taken from each end member's own lowest state, which for V3Sn is antiferromagnetic.", "V3Si has no spin on some or all of the sites of V, whose spins were started in both directions, which needn't be their own order.", "Of its spins, 3 of the 6 on V ended against the net moment, and 4 of the 6 on V had turned over.", "The structure is the supercell's average, in V3Si's symmetry, and the atoms lie up to 0.20 Å from its sites. A learned potential took the relaxation's first steps, and DFT finished it."]}, "run_times": {"this_property": ["r²SCAN single point, 11 runs (8 atoms): from 5 s (500 k-points, light settings) to 45 s (500 k-points, spin-polarised, light settings) on 4 vCPUs, summing to 2.8 min.", "r²SCAN single point, 3 runs (16 atoms, spin-polarised, light settings): from 6 s (6×6×6 k-mesh) to 16 s (250 k-points) on 16 vCPUs (AMD EPYC), summing to 32 s.", "r²SCAN relaxation (8 atoms, 500 k-points, spin-polarised, 4 steps): 4 s on 16 vCPUs (AMD EPYC).", "r²SCAN single point with band energies, 2 runs (8 atoms, 864 k-points, bands at 85 k-points, spin-polarised): 16 to 19 s each on 4 vCPUs (AMD EPYC).", "The learned potential PET-OMat, first guess at the structure, which DFT may not use (8 atoms): 10 s on 4 vCPUs (AMD EPYC).", "r²SCAN single point, 20 runs (8 atoms): from 5 s (500 k-points, light settings) to 53 s (1,200 k-points, spin-polarised) on 4 vCPUs (AMD EPYC), summing to 5.7 min.", "r²SCAN single point, 9 runs (spin-polarised): from 9 s (16 atoms, 250 k-points, light settings) to 22 min (64 atoms, 150 k-points) on 16 vCPUs (AMD EPYC), summing to 42 min.", "r²SCAN relaxation, 7 runs (spin-polarised): from 8 s (8 atoms, 500 k-points, 6 steps) to 26 min (64 atoms, 4×4×4 k-mesh, 6 steps) on 16 vCPUs (AMD EPYC), summing to 46 min.", "r²SCAN single point with band energies, 3 runs (8 atoms, 686 k-points, spin-polarised): from 9 s (bands at 43 k-points) to 41 s (bands at 667 k-points) on 16 vCPUs (AMD EPYC), summing to 81 s.", "The learned potential PET-OMat, relaxations of the shaken end members, with the choice of their supercell, 2 runs (64 atoms): 32 to 38 s each on 4 vCPUs (AMD EPYC).", "icet and the learned potential PET-OMat, search for a special quasirandom structure, and its relaxation to start DFT from, 2 runs (64 atoms): 27 s each on 4 vCPUs (AMD EPYC).", "Together these used 25 vCPU-hours.", "Its runs, timed or not, include those on its pure end members."]}}